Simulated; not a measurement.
{"formula": "Ti5Fe4Sb4", "space_group": "R3m", "property": "magnetic ground state among collinear orders", "method": {"name": "r²SCAN", "program": "dft", "known_error": "On metals of V to Ni other than oxides and halides in our tests, it told rightly whether a magnet has a net moment or is an antiferromagnet in 82 of 96, made strong magnets' net moments 14% too large on average, and gave moments to 13 of 22 that have no magnetic order. Its competing phases and elements may have used any of our builds. Put on one zero, their energies agreed within 0.13 meV per atom in nine of ten, but about one magnetic run in fifty ended in another state."}, "notes": ["The moments are spins alone, and a site's is that within a sphere whose radius is about 0.4 of its atom's shortest bond.", "A label such as Ti1 counts that element's sites, in the structure's order.", "The values with spin–orbit coupling rest on a further run, with no atom moved and the spins started along c. All the others leave it out.", "r²SCAN puts the magnetic metals Cr, Fe and Co too low in energy beside many of their compounds, so one that has been made can seem unstable, most of all where that element is among its competing phases.", "Plain r²SCAN's moments in the antiferromagnetic metals that we tested were about right where the measured ones are large, but 1 to 2 μB too high where those are about 2 μB or less. Plain r²SCAN also gives moments, small or large, to many metals that have no magnetic order."], "caution": "Some of these results are doubtful; see the notes after them.", "values": {"magnetic_order": "antiferromagnetic", "kind_of_order_is_decided_in_this_method": true, "net_moment_μB_per_formula_unit": 0.0, "site_moments_μB": {"Ti1": [0.44, -0.44], "Ti2": [0.93, -0.93], "Ti3": [0.79, -0.79], "Ti4": [0.91, -0.91], "Ti5": [0.69, -0.69], "Fe1": [1.91, -1.91], "Fe2": [1.44, -1.44], "Fe3": [0.44, -0.44], "Fe4": [1.63, -1.63]}, "with_spin_orbit": {"sizes_of_spin_moments_μB": {"Ti": {"from": 0.43, "to": 0.93}, "Fe": {"from": 0.44, "to": 1.9}}}, "without_it_on_the_same_k_points": {"sizes_of_spin_moments_μB": {"Ti": {"from": 0.44, "to": 0.93}, "Fe": {"from": 0.44, "to": 1.9}}}, "list_of_orders": [{"order": "the ground state's order (spins opposed in all of the Fe2–Ti5 pairs at 2.52 Å, all of the Fe1–Ti4 pairs at 2.60 Å, all of the Fe1–Ti3 pairs at 2.60 Å, all of the Fe2–Ti4 pairs at 2.84 Å, none of the Fe3–Fe4 pairs at 4.27 Å and none of the Fe4–Ti2 pairs at 5.23 Å)", "energy_meV_per_magnetic_atom": -5.8}, {"order": "spins opposed in all of the Fe2–Ti5 pairs at 2.52 Å, all of the Fe1–Ti4 pairs at 2.60 Å, all of the Fe1–Ti3 pairs at 2.60 Å, all of the Fe2–Ti4 pairs at 2.84 Å, all of the Fe3–Fe4 pairs at 4.27 Å and all of the Fe4–Ti2 pairs at 5.23 Å", "energy_meV_per_magnetic_atom": -5.2}, {"order": "spins opposed in all of the Fe2–Ti5 pairs at 2.52 Å, all of the Fe1–Ti4 pairs at 2.60 Å, all of the Fe1–Ti3 pairs at 2.60 Å, none of the Fe2–Ti4 pairs at 2.84 Å and none of the Fe4–Ti2 pairs at 5.23 Å (1.4 to 1.8 μB on only 3/4 of the Fe)", "energy_meV_per_magnetic_atom": 0}]}, "structure": {"cell": {"a": 4.27, "c": 41.728}, "sites": [["Ti", "3a", 0, 0, 0], ["Ti", "3a", 0, 0, 0.0675], ["Ti", "3a", 0, 0, 0.2556], ["Ti", "3a", 0, 0, 0.5063], ["Ti", "3a", 0, 0, 0.7587], ["Fe", "3a", 0, 0, 0.1931], ["Fe", "3a", 0, 0, 0.4391], ["Fe", "3a", 0, 0, 0.6923], ["Fe", "3a", 0, 0, 0.9422], ["Sb", "3a", 0, 0, 0.133], ["Sb", "3a", 0, 0, 0.3725], ["Sb", "3a", 0, 0, 0.6289], ["Sb", "3a", 0, 0, 0.8804]], "relaxed_in": "r²SCAN", "starting_structure": "a calculated one from the Materials Project"}, "ground_state": {"method": "r²SCAN", "program": "dft", "energy_above_hull_meV_per_atom": 102}, "notes_on_the_results": {"notes": ["By their coarse meshes of k-points, the list's energies can be several meV off.", "Spins are parallel out to 6.13 Å, and opposed in all of the Fe2–Fe4 pairs at 7.25 Å and in none of the Fe1–Fe4 pairs at 7.37 Å. That leaves out the Fe atoms with smaller moments. The spins form (001) layers 3.4 to 6.8 Å apart, three up and three down.", "This is the lowest state found from 58 collinear starts. The list's distances and energies, per magnetic atom, are from rougher runs with fewer k-points, on the structure relaxed from parallel spins. With the two compared states relaxed and with the full k-points, this state lies 8.1 meV per magnetic atom below the state that parallel spins led to. Some spins of a parallel start turned over by themselves, so there is no relaxed parallel state to compare with. The list leaves out further states, from +0.8 up. The atoms that count as magnetic here are 3/4 of the Fe."]}}